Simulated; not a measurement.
{"formula": "Ta6MoFe", "space_group": "I4/mmm", "property": "magnetic moments under pressure", "method": {"name": "r²SCAN, from cells of slightly less and more volume with the shape and atoms relaxed, at 0 K", "program": "dft", "known_error": "In our tests of r²SCAN on three strongly magnetic metals, the net moment's fall with pressure was within 12% of the measured one in two of them, but three times too small in YFe₂, and in 29 crystals whose d ln m/d ln V was 1 or more, another meta-GGA found no magnetic order in half, and typically differed by a factor of two in the rest."}, "notes": ["The values leave out spin–orbit coupling.", "The remaining notes are on the crystal's structure and ground state.", "r²SCAN puts the magnetic metals Cr, Fe and Co too low in energy beside many of their compounds, so one that has been made can seem unstable, most of all where that element is among its competing phases.", "r²SCAN can give a metal moments that are too large, or that the real one lacks, and can choose the wrong order."], "structure": {"cell": {"a": 4.509, "c": 13.221}, "sites": [["Ta", "4e", 0, 0, 0.2496], ["Ta", "8g", 0, 0.5, 0.1176], ["Mo", "2a", 0, 0, 0], ["Fe", "2b", 0, 0, 0.5]], "relaxed_in": "r²SCAN", "starting_structure": "a calculated one from the Alexandria database"}, "values": {"log_moment_slope_with_log_volume": 3.95, "hydrostatic_bulk_modulus_GPa": 207}, "ground_state": {"method": "r²SCAN", "program": "dft", "energy_above_hull_meV_per_atom": 37, "magnetic_order": "antiferromagnetic"}, "notes_on_the_results": {"notes": ["With 2% less and more volume (steps of 0.02 in ln V), and the shape and atoms relaxed, in the same magnetic order, the pressure changes by +4.30 and −3.97 GPa, which is a bulk modulus of 207 GPa. Each 1% of volume changes a by 0.31% and c by 0.38%.", "The integral of the spin density's size, which is 0.28 μB per atom, changes by −8.00% when squeezed and by +7.79% when stretched, so d ln m/d ln V is 3.95."]}, "run_times": {"this_property": ["r²SCAN relaxation in a fixed cell, 8 runs (16 atoms, 320 k-points, spin-polarised): from 36 s (4 steps) to 4.4 min (2 steps) on 16 vCPUs, summing to 16 min."]}}